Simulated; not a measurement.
{"formula": "Rb2MnU2Se6", "space_group": "C2/m", "property": "electric field gradients and quadrupole couplings", "method": {"name": "r²SCAN+rVV10", "program": "dft", "known_error": "In our tests on 74 crystals, none a known magnet or with a U, 83 quadrupole couplings lay typically 10% from the measured ones, but small ones can be far off, and in four salts with nearly degenerate d orbitals Fe's Mössbauer splittings were mostly 1.6 to 3 times too large."}, "notes": ["The gradients are for atoms at rest. Vzz is the tensor's principal value of largest size. A coupling is the size of eQVzz/h, for the isotope's tabulated quadrupole moment Q (Stone, IAEA, INDC(NDS)-0833, 2021). A site's number counts its element's sites in the structure's order.", "Spin–orbit coupling is left out, which can move the gradients at and beside U. In our tests it moved some heavy elements' by next to nothing, and Bi's in Bi₂Se₃ by over half.", "The gradients are those of the magnetic state, whose order, uneven filling of the orbitals or slight distortion can give a site a gradient or an asymmetry that the structure's symmetry forbids. Where it makes a site's atoms differ, the largest is given. An NQR line leaves out the hyperfine field of that order, which would split it.", "The remaining notes are on the crystal's structure and ground state.", "A partly filled 5f shell has several states in r²SCAN, and a calculation can end in one that is up to 0.1 eV per atom above the lowest, with another gap and another ranking of the magnetic orders.", "The ground state's moments on uranium are the spins alone, without the orbital moments that spin–orbit coupling brings. The real moments on uranium, and their order, may be quite different, or they may vanish.", "r²SCAN puts the filled 5f levels of uranium too high and the empty ones too low, which can close a gap, and then makes its magnetic order unreliable.", "Without a U, r²SCAN+rVV10 can turn an insulating sulfide or selenide with moments into a metal, as r²SCAN did GaV₄S₈ in our tests, though most such metals had no gap in HSE06 either.", "r²SCAN+rVV10 can give a metal moments that are too large, or that the real one lacks, and can choose the wrong order."], "caution": "Some of these results are doubtful; see the notes after them.", "values": {"sites": {"Rb": {"Vzz_1e21_V_per_m2": -5.24, "asymmetry": 0.03, "isotope": "87Rb", "quadrupole_coupling_size_MHz": 16.9, "highest_NQR_line_MHz": 8.45}, "Mn": {"Vzz_1e21_V_per_m2": 0.91, "asymmetry": 0.79, "Vzz_axis": "at 73° to its shortest bond (to Se)", "isotope": "55Mn", "quadrupole_coupling_size_MHz": 7.24, "highest_NQR_line_MHz": 1.98}, "U": {"Vzz_1e21_V_per_m2": null}, "Se1": {"Vzz_1e21_V_per_m2": 5.92, "asymmetry": 0.07}, "Se2": {"Vzz_1e21_V_per_m2": 5.78, "asymmetry": 0.19}}}, "structure": {"cell": {"a": 7.082, "b": 12.234, "c": 8.401, "beta": 106.27}, "sites": [["Rb", "4g", 0, 0.1657, 0], ["Mn", "2c", 0, 0, 0.5], ["U", "4h", 0, 0.3335, 0.5], ["Se", "4i", 0.2628, 0, 0.3108], ["Se", "8j", 0.2285, 0.1642, 0.692]], "relaxed_in": "r²SCAN+rVV10", "starting_structure": "a calculated one from the Alexandria database"}, "ground_state": {"method": "r²SCAN+rVV10", "program": "dft", "energy_above_hull_meV_per_atom": 31, "magnetic_order": "ferromagnetic", "kind_of_order_is_decided_in_this_method": false}, "notes_on_the_results": {"notes": ["In 10²¹ V/m², Vzz comes out as +6.64 (asymmetry 0.14) at U. That isn't given as a value, since the f shell may be partly filled, and this calculation can't be relied on for which of its orbitals are filled.", "By Löwdin's projections, Mn's d orbitals hold 5.32 electrons, and dxy + dx²−y² − (dxz + dyz)/2 − dz² is +0.03, with z along the axis of Vzz. These counts move charge from anions to cations, so they compare only between sites with like neighbours, and to about 0.03 electron. A positive imbalance makes Vzz more positive, but uneven p orbitals, which aren't counted, often outweigh it.", "At Rb, Se1 and Se2, a coarser mesh of k-points may change the gradient by up to a quarter, or by 0.04 × 10²¹ V/m² where it is small.", "The remaining notes are on the crystal's structure and ground state.", "The magnetic order is undecided, since the lowest states are too close to rank with confidence."]}, "run_times": {"this_property": ["r²SCAN+rVV10 single point with electric field gradients, 2 runs (11 atoms, spin-polarised): 97 s (240 k-points) and 2.4 min (567 k-points) on 16 vCPUs (Intel Xeon).", "r²SCAN+rVV10 single point (11 atoms, 288 k-points, spin-polarised): 62 s on 16 vCPUs (AMD EPYC).", "Together these used 80 vCPU-minutes."]}}